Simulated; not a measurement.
{"formula": "LaTaO4", "space_group": "P2/c", "property": "orbital make-up of the electronic states", "method": {"name": "r²SCAN, with Löwdin's projections of the states", "program": "our DFT code", "known_error": "In our tests on 61 crystals, our DFT code and VASP agreed within 0.05 eV on a centre and 1 point on a share nine times in ten, but another choice of orbitals often changes a share by 10 to 60% of itself, and typically moves a centre by 0.1 eV, or by 0.3 for an early metal's d and 0.7 for a metal's p."}, "notes": ["Our DFT code projects the states on free atoms' orbitals, made orthogonal by Löwdin's method, and our own script averages over energy, so counts and shares are approximate.", "A shell's centre is the mean energy of the middle 80% of its filled states, over all its element's atoms, and its marks are the means around their 10% and 90% points. Its count includes its share of the bonds, so a formally empty shell has one too.", "What a shell has below the lowest energy that is counted, as in the 2s bands of N, O and F, is left out, so its count can be short.", "Energies are from the valence-band top, and states are counted down to −12 eV. A shell may have gaps between its marks, so its centre is a mean and needn't be a level. Weight in a distant band can pull a mark far out, and the centre too.", "The shares of the highest filled and the lowest empty state are means over any states that are degenerate with them. Those within 0.3 eV can differ, since a flatter band nearby can outweigh that state.", "The rest of the states lies in shells that aren't named, such as most elements' outer s, or in no orbital, as between the atoms. Most metals' empty p shells aren't projected on, so their neighbours' counts and shares take in part of that weight.", "The d shell of La is wide enough to take in part of the neighbours' states, so its weight in the filled states can be too high.", "The f shell of La is empty in the free atom, so its count is mixed in from other states, and its weight in the filled states depends much on the projection.", "r²SCAN puts the empty f levels of La too low, so their share of the lowest empty states can be too high.", "These states are calculated without spin–orbit coupling, which would split Ta 5d.", "The remaining notes are on the crystal's structure and ground state.", "In a wide-gap oxide of Ti, V, Nb, Ta, Mo or W, the gap in r²SCAN is typically 0 to 15% below the measured edge of absorption, by our tests."], "values": {"filled_shells": {"La 5d": {"electrons_per_atom": 1.1, "centre_eV": -2.63, "lower_mark_eV": -4.2, "upper_mark_eV": -0.9}, "La 4f": {"electrons_per_atom": 0.2, "centre_eV": -1.62, "lower_mark_eV": -3.4, "upper_mark_eV": -0.5}, "Ta 5d": {"electrons_per_atom": 2.3, "centre_eV": -3.29, "lower_mark_eV": -4.3, "upper_mark_eV": -1.6}, "O 2p": {"electrons_per_atom": 4.8, "centre_eV": -2.0, "lower_mark_eV": -4.0, "upper_mark_eV": -0.5}}, "shares_within_0.3_eV_of_the_valence_band_top_percent": {"O 2p": 94, "La 5d": 1, "La 4f": 1, "Ta 5d": 1, "the rest": 3}, "shares_within_0.3_eV_of_the_conduction_band_bottom_percent": {"Ta 5d": 64, "La 5d": 12, "O 2p": 11, "La 4f": 10, "the rest": 3}, "shares_of_the_highest_filled_state_percent": {"O 2p": 96, "La 4f": 1, "La 5d": 1, "the rest": 3}, "shares_of_the_lowest_empty_state_percent": {"Ta 5d": 63, "La 5d": 19, "O 2p": 9, "La 4f": 6, "the rest": 3}}, "structure": {"cell": {"a": 5.32, "b": 5.721, "c": 5.48, "beta": 96.62}, "sites": [["La", "2e", 0, 0.2339, 0.25], ["Ta", "2f", 0.5, 0.6817, 0.25], ["O", "4g", 0.2599, 0.102, 0.6156], ["O", "4g", 0.28, 0.4375, 0.9941]], "relaxed_in": "r²SCAN", "starting_structure": "a calculated one from the Alexandria database"}, "ground_state": {"method": "r²SCAN", "program": "our DFT code", "energy_above_hull_meV_per_atom": 0, "magnetic_order": "none"}, "run_times": {"this_property": ["Our DFT code, r²SCAN single point with density of states (12 atoms, 5×5×5 k-mesh, 1,100-point k-mesh for the density of states): 16 s on 16 vCPUs (AMD EPYC)."]}}